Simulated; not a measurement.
{"formula": "Cd2Ru2O7", "space_group": "Fd-3m", "property": "magnetic ground state among collinear orders", "method": {"name": "r²SCAN", "program": "dft", "known_error": "On insulators without a U in our tests, it told rightly whether a magnet has a net moment or is an antiferromagnet in 124 of 135, missed measured ordered moments by 0.4 μB on average, and gave an order to 9 of 22 that really have none. Its competing phases and elements may have used one too. Put on one zero, their energies agreed within 0.13 meV per atom in nine of ten, but about one magnetic run in fifty ended in another state."}, "notes": ["The moments are spins alone, and a site's is that within a sphere whose radius is about 0.4 of its atom's shortest bond. That holds only a third to three quarters of a 4d or 5d ion's spin.", "A label such as O2 counts that element's sites, in the structure's order."], "caution": "Some of these results are doubtful; see the notes after them.", "values": {"magnetic_order": "antiferromagnetic", "kind_of_order_is_decided_in_this_method": true, "net_moment_μB_per_formula_unit": 0.0, "site_moments_μB": {"Ru": [1.34, -1.34], "O2": [0.13, -0.13, 0.0]}, "list_of_orders": [{"order": "the ground state's order (spins opposed in 2/3 of the Ru–Ru pairs at 3.59 Å and 1/3 at 6.21 Å)", "energy_meV_per_magnetic_atom": -101}, {"order": "spins opposed in 2/3 of the Ru–Ru pairs at 3.59 Å and 2/3 at 6.21 Å", "energy_meV_per_magnetic_atom": -88}, {"order": "spins opposed in half of the Ru–Ru pairs at 3.59 Å and half at 6.21 Å", "energy_meV_per_magnetic_atom": -73}, {"order": "spins opposed in 1/3 of the Ru–Ru pairs at 3.59 Å and 2/3 at 6.21 Å", "energy_meV_per_magnetic_atom": -52}, {"order": "parallel spins", "energy_meV_per_magnetic_atom": 0}]}, "structure": {"origin_choice": 2, "cell": {"a": 10.135}, "sites": [["Cd", "16c", 0, 0, 0], ["Ru", "16d", 0.5, 0.5, 0.5], ["O", "8a", 0.125, 0.125, 0.125], ["O", "48f", 0.4301, 0.125, 0.125]], "relaxed_in": "r²SCAN", "starting_structure": "a calculated one from the Materials Project"}, "ground_state": {"method": "r²SCAN", "program": "dft", "energy_above_hull_meV_per_atom": 0}, "notes_on_the_results": {"notes": ["By their coarse meshes of k-points, the list's energies can be several meV off.", "Spins are opposed in 2/3 of the Ru–Ru pairs at 3.58 Å.", "This is the lowest state found from six collinear starts. The list's distances and energies, per Ru, are from rougher runs with fewer k-points, on the structure relaxed from parallel spins. With the two compared states relaxed and with the full k-points, this state lies 129 meV per Ru below parallel spins. The list leaves out the state without moments, which lies at +241. In the list, the states at −73, −52 and 0 are metals.", "In its magnetic order, a distortion shifts atoms by up to 0.06 Å, which is averaged out in the structure that is given. Before that averaging, Ru has 6 O (2 at 1.91, 2 at 1.92 and 2 at 1.95 Å).", "Without a U, the gap in r²SCAN of a compound with moments on an open d shell can be several times too narrow.", "The ground state leaves out spin–orbit coupling, which is strong on Ru, and can change or remove the moments, and with them the order and any gap."]}}